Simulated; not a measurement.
{"material": "amorphous Sr₀.₇Al₀.₃O₀.₈₄N₀.₂₁ on 4H-SiC", "family": "amorphous insulators on GaN and silicon carbide", "design": {"channel": "4H-SiC", "host": "Sr", "guest": "Al", "share": 0.3, "nitrogen": 0.2}, "what": "one periodic stack of amorphous Sr₀.₇Al₀.₃O₀.₈₄N₀.₂₁ and 4H-SiC(0001), with two interfaces", "formula": "Al15Sr35C120H24N13O50Si120", "method": "Quenched from the melt with the learned potential PET-MAD, and partly relaxed in r²SCAN with the channel's inner planes held. The barriers use this stack's line-up, HSE06 edges for the channel, and dielectric-dependent PBE0 edges for the vibrating glass. The channel is two mirrored halves, whose backs are capped with hydrogen and face each other across a gap.", "check_against_measurements": {"summary": "Barriers for holes were compared with 18 photoemission values from three groups, mostly of simple oxides on GaN. A change of insulator within one group's values was 0.63 eV off, against 1.03 eV for predicting no change, but among the metal oxides alone it was hardly better than predicting no change. Barriers for electrons failed the same check (1.6 eV off, no better than no change), and oxynitrides, the interface's own dipole and the other properties are unchecked.", "properties": {"barrier for holes": {"bar": "missed, with an error in a change of 0.63 eV, where 0.5 was allowed and predicting no change gives 1.03", "least_change_taken_as_resolved": "0.65 eV"}}, "failed": {"barrier for electrons": "an error in a change of 1.63 eV, against a bar of 0.50 and 1.60 for predicting no change"}}, "known_limit": "Against 12 measured cases on GaN and SiC, ten of this method's conduction edges were within about 0.8 eV, as often high as low. MgO's was about 3 eV too low, and that of an oxide of Al and Ti 1.5 eV too high. So a change in the barrier for electrons between insulators was no better than predicting none.", "caveats": ["By our own rule, a cell is partly crystallised if its cations' strongest Bragg peak is over half a perfect crystal's. Glassy ones have 0.15 to 0.4 of it, and some lie between.", "The hybrid's gaps of these glasses can miss those of real films by about 2 eV either way. Silica's is 9.9 eV against a measured 8.9 (Afanas'ev and Stesmans, 2000), and MgO's barriers on GaN are 2.3 eV for holes and 0.1 for electrons, against a measured 1.2 and 2.8 (Supardan and colleagues, 2019)."], "quench_ps": 13.8, "partly_crystallised": false, "strongest_bragg_peak_of_the_cations": 0.187, "barriers_ev": {"electrons": 0.381, "holes": -0.407}, "r2scan_gap_at_one_k_point_ev": 0.251, "largest_force_left_ev_angstrom": 0.183, "structure_from_learned_potential": {"lattice_angstrom": [[9.228, 5.328, 0.0], [-9.228, 5.328, 0.0], [0.0, 0.0, 49.122]], "sites_fractional": [["Si", 0.9986, 0.4985, 0.5591], ["Si", 0.1651, 0.8371, 0.5589], ["Si", 0.9986, 0.9999, 0.5576], ["Si", 0.1724, 0.3423, 0.5582], ["Si", 0.3356, 0.6759, 0.558], ["Si", 0.3283, 0.17, 0.561], ["Si", 0.5053, 0.5099, 0.5577], ["Si", 0.6645, 0.8381, 0.5557], ["Si", 0.5034, 0.0152, 0.5622], ["Si", 0.6655, 0.3345, 0.549], ["Si", 0.8344, 0.6688, 0.5581], ["Si", 0.8375, 0.1694, 0.56], ["C", 0.1649, 0.669, 0.5463], ["C", 0.3321, 0.0051, 0.5468], ["C", 0.1653, 0.1709, 0.546], ["C", 0.3383, 0.5075, 0.5452], ["C", 0.4989, 0.8428, 0.5455], ["C", 0.4975, 0.337, 0.5464], ["C", 0.6688, 0.6699, 0.5444], ["C", 0.8344, 0.004, 0.5451], ["C", 0.672, 0.1701, 0.5449], ["C", 0.8346, 0.5027, 0.5448], ["C", 0.9999, 0.8345, 0.5448], ["C", 0.0025, 0.3356, 0.5458], ["Si", 0.1666, 0.6673, 0.5072], ["Si", 0.3327, 0.0004, 0.5079], ["Si", 0.1661, 0.1668, 0.5072], ["Si", 0.3343, 0.5017, 0.5066], ["Si", 0.4989, 0.8354, 0.507], ["Si", 0.4983, 0.3335, 0.5062], ["Si", 0.6669, 0.6672, 0.5063], ["Si", 0.834, 0.0013, 0.5067], ["Si", 0.6676, 0.1658, 0.5062], ["Si", 0.8347, 0.5012, 0.5058], ["Si", 0.0002, 0.8339, 0.5066], ["Si", 0.0005, 0.3333, 0.5071], ["C", 0.1667, 0.5, 0.4939], ["C", 0.3333, 0.8333, 0.4939], ["C", 0.1667, 1.0, 0.4939], ["C", 0.3333, 0.3333, 0.4939], ["C", 0.5, 0.6667, 0.4939], ["C", 0.5, 0.1667, 0.4939], ["C", 0.6667, 0.5, 0.4939], ["C", 0.8333, 0.8333, 0.4939], ["C", 0.6667, 1.0, 0.4939], ["C", 0.8333, 0.3333, 0.4939], ["C", 0.0, 0.6667, 0.4939], ["C", 0.0, 0.1667, 0.4939], ["Si", 0.1667, 0.5, 0.4554], ["Si", 0.3333, 0.8333, 0.4554], ["Si", 0.1667, 1.0, 0.4554], ["Si", 0.3333, 0.3333, 0.4554], ["Si", 0.5, 0.6667, 0.4554], ["Si", 0.5, 0.1667, 0.4554], ["Si", 0.6667, 0.5, 0.4554], ["Si", 0.8333, 0.8333, 0.4554], ["Si", 0.6667, 1.0, 0.4554], ["Si", 0.8333, 0.3333, 0.4554], ["Si", 0.0, 0.6667, 0.4554], ["Si", 0.0, 0.1667, 0.4554], ["C", 0.1667, 0.6667, 0.4425], ["C", 0.3333, 0.0, 0.4425], ["C", 0.1667, 0.1667, 0.4425], ["C", 0.3333, 0.5, 0.4425], ["C", 0.5, 0.8333, 0.4425], ["C", 0.5, 0.3333, 0.4425], ["C", 0.6667, 0.6667, 0.4425], ["C", 0.8333, 0.0, 0.4425], ["C", 0.6667, 0.1667, 0.4425], ["C", 0.8333, 0.5, 0.4425], ["C", 0.0, 0.8333, 0.4425], ["C", 0.0, 0.3333, 0.4425], ["Si", 0.1667, 0.6667, 0.4041], ["Si", 0.3333, 0.0, 0.4041], ["Si", 0.1667, 0.1667, 0.4041], ["Si", 0.3333, 0.5, 0.4041], ["Si", 0.5, 0.8333, 0.4041], ["Si", 0.5, 0.3333, 0.4041], ["Si", 0.6667, 0.6667, 0.4041], ["Si", 0.8333, 0.0, 0.4041], ["Si", 0.6667, 0.1667, 0.4041], ["Si", 0.8333, 0.5, 0.4041], ["Si", 0.0, 0.8333, 0.4041], ["Si", 0.0, 0.3333, 0.4041], ["C", 1.0, 0.5, 0.3914], ["C", 0.1667, 0.8333, 0.3914], ["C", 0.0, 0.0, 0.3914], ["C", 0.1667, 0.3333, 0.3914], ["C", 0.3333, 0.6667, 0.3914], ["C", 0.3333, 0.1667, 0.3914], ["C", 0.5, 0.5, 0.3914], ["C", 0.6667, 0.8333, 0.3914], ["C", 0.5, 1.0, 0.3914], ["C", 0.6667, 0.3333, 0.3914], ["C", 0.8333, 0.6667, 0.3914], ["C", 0.8333, 0.1667, 0.3914], ["Si", 1.0, 0.5, 0.3528], ["Si", 0.1667, 0.8333, 0.3528], ["Si", 0.0, 0.0, 0.3528], ["Si", 0.1667, 0.3333, 0.3528], ["Si", 0.3333, 0.6667, 0.3528], ["Si", 0.3333, 0.1667, 0.3528], ["Si", 0.5, 0.5, 0.3528], ["Si", 0.6667, 0.8333, 0.3528], ["Si", 0.5, 1.0, 0.3528], ["Si", 0.6667, 0.3333, 0.3528], ["Si", 0.8333, 0.6667, 0.3528], ["Si", 0.8333, 0.1667, 0.3528], ["C", 0.1667, 0.6667, 0.34], ["C", 0.3333, 0.0, 0.34], ["C", 0.1667, 0.1667, 0.34], ["C", 0.3333, 0.5, 0.34], ["C", 0.5, 0.8333, 0.34], ["C", 0.5, 0.3333, 0.34], ["C", 0.6667, 0.6667, 0.34], ["C", 0.8333, 0.0, 0.34], ["C", 0.6667, 0.1667, 0.34], ["C", 0.8333, 0.5, 0.34], ["C", 0.0, 0.8333, 0.34], ["C", 0.0, 0.3333, 0.34], ["H", 0.1667, 0.6667, 0.3182], ["H", 0.3333, 0.0, 0.3182], ["H", 0.1667, 0.1667, 0.3182], ["H", 0.3333, 0.5, 0.3182], ["H", 0.5, 0.8333, 0.3182], ["H", 0.5, 0.3333, 0.3182], ["H", 0.6667, 0.6667, 0.3182], ["H", 0.8333, 0.0, 0.3182], ["H", 0.6667, 0.1667, 0.3182], ["H", 0.8333, 0.5, 0.3182], ["H", 0.0, 0.8333, 0.3182], ["H", 0.0, 0.3333, 0.3182], ["Si", 0.001, 0.5105, 0.9987], ["Si", 0.1688, 0.8309, 0.0054], ["Si", 0.0059, 0.9972, 0.9984], ["Si", 0.163, 0.3308, 0.9983], ["Si", 0.3349, 0.6674, 0.9992], ["Si", 0.336, 0.1689, 0.9994], ["Si", 0.4968, 0.4976, 0.9983], ["Si", 0.6687, 0.8372, 0.9961], ["Si", 0.4991, 0.9967, 0.0005], ["Si", 0.6664, 0.3388, 0.999], ["Si", 0.8324, 0.6655, 0.0092], ["Si", 0.8341, 0.1731, 0.9977], ["C", 0.1698, 0.6659, 0.0138], ["C", 0.3345, 0.0016, 0.0135], ["C", 0.1673, 0.1655, 0.0122], ["C", 0.3319, 0.499, 0.0118], ["C", 0.5024, 0.8326, 0.0129], ["C", 0.5, 0.3348, 0.0129], ["C", 0.666, 0.6681, 0.0118], ["C", 0.8377, 0.0025, 0.0105], ["C", 0.665, 0.1684, 0.0118], ["C", 0.8332, 0.4995, 0.0142], ["C", 0.001, 0.8321, 0.0142], ["C", 0.9998, 0.3391, 0.0117], ["Si", 0.1677, 0.6658, 0.0519], ["Si", 0.3341, 0.0007, 0.0519], ["Si", 0.1665, 0.1671, 0.0506], ["Si", 0.3326, 0.4992, 0.0505], ["Si", 0.5011, 0.8334, 0.0509], ["Si", 0.4994, 0.3333, 0.0509], ["Si", 0.6652, 0.6671, 0.0515], ["Si", 0.8341, 0.0012, 0.0498], ["Si", 0.6664, 0.1668, 0.0505], ["Si", 0.8331, 0.4983, 0.0524], ["Si", 0.0007, 0.8342, 0.0529], ["Si", 0.0001, 0.3342, 0.0503], ["C", 0.1667, 0.5, 0.064], ["C", 0.3333, 0.8333, 0.064], ["C", 0.1667, 1.0, 0.064], ["C", 0.3333, 0.3333, 0.064], ["C", 0.5, 0.6667, 0.064], ["C", 0.5, 0.1667, 0.064], ["C", 0.6667, 0.5, 0.064], ["C", 0.8333, 0.8333, 0.064], ["C", 0.6667, 1.0, 0.064], ["C", 0.8333, 0.3333, 0.064], ["C", 0.0, 0.6667, 0.064], ["C", 0.0, 0.1667, 0.064], ["Si", 0.1667, 0.5, 0.1025], ["Si", 0.3333, 0.8333, 0.1025], ["Si", 0.1667, 1.0, 0.1025], ["Si", 0.3333, 0.3333, 0.1025], ["Si", 0.5, 0.6667, 0.1025], ["Si", 0.5, 0.1667, 0.1025], ["Si", 0.6667, 0.5, 0.1025], ["Si", 0.8333, 0.8333, 0.1025], ["Si", 0.6667, 1.0, 0.1025], ["Si", 0.8333, 0.3333, 0.1025], ["Si", 0.0, 0.6667, 0.1025], ["Si", 0.0, 0.1667, 0.1025], ["C", 0.1667, 0.6667, 0.1154], ["C", 0.3333, 0.0, 0.1154], ["C", 0.1667, 0.1667, 0.1154], ["C", 0.3333, 0.5, 0.1154], ["C", 0.5, 0.8333, 0.1154], ["C", 0.5, 0.3333, 0.1154], ["C", 0.6667, 0.6667, 0.1154], ["C", 0.8333, 0.0, 0.1154], ["C", 0.6667, 0.1667, 0.1154], ["C", 0.8333, 0.5, 0.1154], ["C", 0.0, 0.8333, 0.1154], ["C", 0.0, 0.3333, 0.1154], ["Si", 0.1667, 0.6667, 0.1538], ["Si", 0.3333, 0.0, 0.1538], ["Si", 0.1667, 0.1667, 0.1538], ["Si", 0.3333, 0.5, 0.1538], ["Si", 0.5, 0.8333, 0.1538], ["Si", 0.5, 0.3333, 0.1538], ["Si", 0.6667, 0.6667, 0.1538], ["Si", 0.8333, 0.0, 0.1538], ["Si", 0.6667, 0.1667, 0.1538], ["Si", 0.8333, 0.5, 0.1538], ["Si", 0.0, 0.8333, 0.1538], ["Si", 0.0, 0.3333, 0.1538], ["C", 1.0, 0.5, 0.1665], ["C", 0.1667, 0.8333, 0.1665], ["C", 0.0, 0.0, 0.1665], ["C", 0.1667, 0.3333, 0.1665], ["C", 0.3333, 0.6667, 0.1665], ["C", 0.3333, 0.1667, 0.1665], ["C", 0.5, 0.5, 0.1665], ["C", 0.6667, 0.8333, 0.1665], ["C", 0.5, 1.0, 0.1665], ["C", 0.6667, 0.3333, 0.1665], ["C", 0.8333, 0.6667, 0.1665], ["C", 0.8333, 0.1667, 0.1665], ["Si", 1.0, 0.5, 0.205], ["Si", 0.1667, 0.8333, 0.205], ["Si", 0.0, 0.0, 0.205], ["Si", 0.1667, 0.3333, 0.205], ["Si", 0.3333, 0.6667, 0.205], ["Si", 0.3333, 0.1667, 0.205], ["Si", 0.5, 0.5, 0.205], ["Si", 0.6667, 0.8333, 0.205], ["Si", 0.5, 1.0, 0.205], ["Si", 0.6667, 0.3333, 0.205], ["Si", 0.8333, 0.6667, 0.205], ["Si", 0.8333, 0.1667, 0.205], ["C", 0.1667, 0.6667, 0.2179], ["C", 0.3333, 0.0, 0.2179], ["C", 0.1667, 0.1667, 0.2179], ["C", 0.3333, 0.5, 0.2179], ["C", 0.5, 0.8333, 0.2179], ["C", 0.5, 0.3333, 0.2179], ["C", 0.6667, 0.6667, 0.2179], ["C", 0.8333, 0.0, 0.2179], ["C", 0.6667, 0.1667, 0.2179], ["C", 0.8333, 0.5, 0.2179], ["C", 0.0, 0.8333, 0.2179], ["C", 0.0, 0.3333, 0.2179], ["H", 0.1667, 0.6667, 0.2396], ["H", 0.3333, 0.0, 0.2396], ["H", 0.1667, 0.1667, 0.2396], ["H", 0.3333, 0.5, 0.2396], ["H", 0.5, 0.8333, 0.2396], ["H", 0.5, 0.3333, 0.2396], ["H", 0.6667, 0.6667, 0.2396], ["H", 0.8333, 0.0, 0.2396], ["H", 0.6667, 0.1667, 0.2396], ["H", 0.8333, 0.5, 0.2396], ["H", 0.0, 0.8333, 0.2396], ["H", 0.0, 0.3333, 0.2396], ["O", 0.0002, 0.5502, 0.9672], ["O", 0.3132, 0.7284, 0.7813], ["Sr", 0.371, 0.0941, 0.8442], ["Al", 0.9844, 0.83, 0.6079], ["N", 0.5053, 0.8977, 0.7391], ["N", 0.5675, 0.9208, 0.8031], ["Sr", 0.9769, 0.3214, 0.6896], ["Sr", 0.4058, 0.4098, 0.795], ["Sr", 0.6133, 0.1788, 0.9355], ["Al", 0.3493, 0.5235, 0.606], ["Al", 0.699, 0.0741, 0.8234], ["O", 0.8219, 0.2171, 0.8026], ["Sr", 0.035, 0.1762, 0.6206], ["O", 0.8452, 0.8092, 0.6946], ["O", 0.9737, 0.9074, 0.7663], ["N", 0.6581, 0.8302, 0.9619], ["O", 0.6808, 0.3693, 0.9669], ["O", 0.2838, 0.0578, 0.7137], ["O", 0.0213, 0.9663, 0.9665], ["Sr", 0.8805, 0.0266, 0.9371], ["O", 0.2138, 0.4176, 0.8991], ["Sr", 0.3371, 0.3327, 0.9338], ["O", 0.481, 0.7259, 0.6888], ["Sr", 0.3617, 0.2812, 0.694], ["Al", 0.7739, 0.7362, 0.8796], ["Al", 0.0852, 0.3124, 0.7475], ["Al", 0.5032, 0.8069, 0.7712], ["O", 0.7854, 0.5963, 0.8974], ["Sr", 0.1461, 0.521, 0.8087], ["N", 0.8874, 0.9308, 0.8914], ["O", 0.0332, 0.859, 0.6432], ["N", 0.6421, 0.4499, 0.6984], ["O", 0.1543, 0.3185, 0.9656], ["Sr", 0.2502, 0.8964, 0.753], ["Sr", 0.7001, 0.1437, 0.759], ["Al", 0.6764, 0.3222, 0.6756], ["O", 0.513, 0.5336, 0.593], ["O", 0.3326, 0.6665, 0.5917], ["N", 0.7482, 0.4251, 0.7582], ["Sr", 0.3426, 0.6654, 0.8753], ["Sr", 0.6238, 0.9461, 0.6248], ["Al", 0.6907, 0.3643, 0.7244], ["N", 0.7413, 0.7851, 0.638], ["O", 0.3237, 0.9946, 0.7981], ["O", 0.2026, 0.3406, 0.7195], ["O", 0.9491, 0.4457, 0.8511], ["Sr", 0.7706, 0.4135, 0.8106], ["N", 0.5264, 0.0555, 0.595], ["Sr", 0.0549, 0.8399, 0.8067], ["Sr", 0.0449, 0.0234, 0.7206], ["O", 0.3217, 0.1889, 0.5932], ["O", 0.4795, 0.9764, 0.9673], ["Sr", 0.9705, 0.0959, 0.7941], ["O", 0.4605, 0.866, 0.9172], ["O", 0.1704, 0.5977, 0.6788], ["O", 0.6192, 0.1207, 0.8499], ["O", 0.8413, 0.1691, 0.5933], ["Sr", 0.2359, 0.9319, 0.9471], ["Sr", 0.2997, 0.619, 0.7263], ["O", 0.3499, 0.5471, 0.6411], ["Al", 0.3458, 0.6797, 0.6644], ["O", 0.8402, 0.4178, 0.6565], ["O", 0.164, 0.324, 0.7794], ["N", 0.701, 0.2205, 0.7054], ["Sr", 0.9637, 0.656, 0.6849], ["Sr", 0.7366, 0.6064, 0.9445], ["Al", 0.9388, 0.9596, 0.8544], ["O", 0.1971, 0.3707, 0.5918], ["O", 0.9787, 0.4838, 0.5916], ["O", 0.8314, 0.187, 0.9651], ["Sr", 0.7148, 0.9564, 0.7057], ["Sr", 0.7367, 0.3248, 0.6115], ["Sr", 0.1323, 0.6427, 0.624], ["O", 0.6576, 0.8249, 0.5884], ["O", 0.1065, 0.0843, 0.8396], ["O", 0.8216, 0.2203, 0.9052], ["Al", 0.3688, 0.8612, 0.8099], ["O", 0.5025, 0.4999, 0.9658], ["N", 0.941, 0.0862, 0.6685], ["O", 0.1448, 0.8324, 0.593], ["O", 0.5379, 0.3613, 0.8322], ["O", 0.3529, 0.5226, 0.8333], ["O", 0.3749, 0.8395, 0.6484], ["O", 0.556, 0.6689, 0.7729], ["O", 0.518, 0.209, 0.6571], ["Sr", 0.4393, 0.4286, 0.8688], ["O", 0.3432, 0.159, 0.9666], ["O", 0.0123, 0.6872, 0.7324], ["N", 0.8634, 0.7652, 0.8444], ["O", 0.9225, 0.1456, 0.7419], ["O", 0.9911, 0.607, 0.7896], ["Al", 0.6903, 0.6998, 0.6056], ["Sr", 0.0139, 0.2749, 0.8674], ["Sr", 0.4462, 0.9974, 0.6934], ["Sr", 0.6644, 0.9731, 0.8834], ["Al", 0.8935, 0.8975, 0.6606], ["Sr", 0.7115, 0.3436, 0.8763], ["O", 0.3339, 0.6809, 0.9662], ["Al", 0.4911, 0.8235, 0.9499], ["Sr", 0.0216, 0.6792, 0.8642], ["O", 0.478, 0.2597, 0.9028], ["O", 0.9954, 0.9839, 0.5912], ["Sr", 0.6234, 0.7316, 0.8235], ["O", 0.0474, 0.4541, 0.7447], ["O", 0.8152, 0.0178, 0.8402], ["O", 0.5903, 0.6977, 0.8754], ["Al", 0.9531, 0.5418, 0.7558], ["Sr", 0.339, 0.0349, 0.625], ["N", 0.2624, 0.7944, 0.8418], ["Sr", 0.7731, 0.6878, 0.7456], ["Sr", 0.03, 0.3997, 0.9354], ["N", 0.8307, 0.666, 0.593], ["Sr", 0.5964, 0.6081, 0.6696]]}, "structure_after_r2scan": {"lattice_angstrom": [[9.228, 5.328, 0.0], [-9.228, 5.328, 0.0], [0.0, 0.0, 49.122]], "sites_fractional": [["Si", 0.9997, 0.4969, 0.559], ["Si", 0.1658, 0.8342, 0.5583], ["Si", 0.9986, 0.9973, 0.5573], ["Si", 0.169, 0.3365, 0.5571], ["Si", 0.3348, 0.6715, 0.5577], ["Si", 0.3281, 0.1662, 0.5608], ["Si", 0.5026, 0.5057, 0.5571], ["Si", 0.6653, 0.8348, 0.5568], ["Si", 0.5042, 0.0102, 0.5627], ["Si", 0.6655, 0.3324, 0.5493], ["Si", 0.8322, 0.666, 0.5579], ["Si", 0.8397, 0.1666, 0.5596], ["C", 0.1655, 0.667, 0.5459], ["C", 0.3336, 0.0024, 0.5469], ["C", 0.1651, 0.1671, 0.5455], ["C", 0.3361, 0.5034, 0.5446], ["C", 0.5, 0.8389, 0.5459], ["C", 0.4974, 0.3341, 0.5461], ["C", 0.6671, 0.6673, 0.5442], ["C", 0.8335, 0.0001, 0.545], ["C", 0.6715, 0.168, 0.5455], ["C", 0.8343, 0.5004, 0.5448], ["C", 0.9998, 0.8319, 0.5445], ["C", 0.0016, 0.3338, 0.5452], ["Si", 0.1668, 0.6668, 0.5071], ["Si", 0.333, 0.9998, 0.508], ["Si", 0.1659, 0.1658, 0.5071], ["Si", 0.3341, 0.5012, 0.5065], ["Si", 0.4992, 0.8347, 0.5074], ["Si", 0.4983, 0.333, 0.5062], ["Si", 0.6666, 0.667, 0.5064], ["Si", 0.8339, 0.0006, 0.5068], ["Si", 0.6677, 0.1657, 0.5064], ["Si", 0.8345, 0.5006, 0.5059], ["Si", 0.0, 0.8334, 0.5066], ["Si", 0.0003, 0.333, 0.507], ["C", 0.1667, 0.5, 0.4939], ["C", 0.3333, 0.8333, 0.4939], ["C", 0.1667, 1.0, 0.4939], ["C", 0.3333, 0.3333, 0.4939], ["C", 0.5, 0.6667, 0.4939], ["C", 0.5, 0.1667, 0.4939], ["C", 0.6667, 0.5, 0.4939], ["C", 0.8333, 0.8333, 0.4939], ["C", 0.6667, 1.0, 0.4939], ["C", 0.8333, 0.3333, 0.4939], ["C", 0.0, 0.6667, 0.4939], ["C", 0.0, 0.1667, 0.4939], ["Si", 0.1667, 0.5, 0.4554], ["Si", 0.3333, 0.8333, 0.4554], ["Si", 0.1667, 1.0, 0.4554], ["Si", 0.3333, 0.3333, 0.4554], ["Si", 0.5, 0.6667, 0.4554], ["Si", 0.5, 0.1667, 0.4554], ["Si", 0.6667, 0.5, 0.4554], ["Si", 0.8333, 0.8333, 0.4554], ["Si", 0.6667, 1.0, 0.4554], ["Si", 0.8333, 0.3333, 0.4554], ["Si", 0.0, 0.6667, 0.4554], ["Si", 0.0, 0.1667, 0.4554], ["C", 0.1667, 0.6667, 0.4425], ["C", 0.3333, 0.0, 0.4425], ["C", 0.1667, 0.1667, 0.4425], ["C", 0.3333, 0.5, 0.4425], ["C", 0.5, 0.8333, 0.4425], ["C", 0.5, 0.3333, 0.4425], ["C", 0.6667, 0.6667, 0.4425], ["C", 0.8333, 0.0, 0.4425], ["C", 0.6667, 0.1667, 0.4425], ["C", 0.8333, 0.5, 0.4425], ["C", 0.0, 0.8333, 0.4425], ["C", 0.0, 0.3333, 0.4425], ["Si", 0.1667, 0.6667, 0.4041], ["Si", 0.3333, 0.0, 0.4041], ["Si", 0.1667, 0.1667, 0.4041], ["Si", 0.3333, 0.5, 0.4041], ["Si", 0.5, 0.8333, 0.4041], ["Si", 0.5, 0.3333, 0.4041], ["Si", 0.6667, 0.6667, 0.4041], ["Si", 0.8333, 0.0, 0.4041], ["Si", 0.6667, 0.1667, 0.4041], ["Si", 0.8333, 0.5, 0.4041], ["Si", 0.0, 0.8333, 0.4041], ["Si", 0.0, 0.3333, 0.4041], ["C", 1.0, 0.5, 0.3914], ["C", 0.1667, 0.8333, 0.3914], ["C", 0.0, 0.0, 0.3914], ["C", 0.1667, 0.3333, 0.3914], ["C", 0.3333, 0.6667, 0.3914], ["C", 0.3333, 0.1667, 0.3914], ["C", 0.5, 0.5, 0.3914], ["C", 0.6667, 0.8333, 0.3914], ["C", 0.5, 1.0, 0.3914], ["C", 0.6667, 0.3333, 0.3914], ["C", 0.8333, 0.6667, 0.3914], ["C", 0.8333, 0.1667, 0.3914], ["Si", 1.0, 0.5, 0.3528], ["Si", 0.1667, 0.8333, 0.3528], ["Si", 0.0, 0.0, 0.3528], ["Si", 0.1667, 0.3333, 0.3528], ["Si", 0.3333, 0.6667, 0.3528], ["Si", 0.3333, 0.1667, 0.3528], ["Si", 0.5, 0.5, 0.3528], ["Si", 0.6667, 0.8333, 0.3528], ["Si", 0.5, 1.0, 0.3528], ["Si", 0.6667, 0.3333, 0.3528], ["Si", 0.8333, 0.6667, 0.3528], ["Si", 0.8333, 0.1667, 0.3528], ["C", 0.1667, 0.6667, 0.34], ["C", 0.3333, 0.0, 0.34], ["C", 0.1667, 0.1667, 0.34], ["C", 0.3333, 0.5, 0.34], ["C", 0.5, 0.8333, 0.34], ["C", 0.5, 0.3333, 0.34], ["C", 0.6667, 0.6667, 0.34], ["C", 0.8333, 0.0, 0.34], ["C", 0.6667, 0.1667, 0.34], ["C", 0.8333, 0.5, 0.34], ["C", 0.0, 0.8333, 0.34], ["C", 0.0, 0.3333, 0.34], ["H", 0.1667, 0.6667, 0.3182], ["H", 0.3333, 0.0, 0.3182], ["H", 0.1667, 0.1667, 0.3182], ["H", 0.3333, 0.5, 0.3182], ["H", 0.5, 0.8333, 0.3182], ["H", 0.5, 0.3333, 0.3182], ["H", 0.6667, 0.6667, 0.3182], ["H", 0.8333, 0.0, 0.3182], ["H", 0.6667, 0.1667, 0.3182], ["H", 0.8333, 0.5, 0.3182], ["H", 0.0, 0.8333, 0.3182], ["H", 0.0, 0.3333, 0.3182], ["Si", 0.9988, 0.5062, 0.9984], ["Si", 0.1677, 0.8306, 0.0078], ["Si", 0.003, 0.996, 0.9984], ["Si", 0.1639, 0.3295, 0.9985], ["Si", 0.3334, 0.6638, 0.9996], ["Si", 0.3327, 0.1648, 0.9986], ["Si", 0.4965, 0.4964, 0.9983], ["Si", 0.6668, 0.8363, 0.9961], ["Si", 0.4973, 0.9941, 0.0001], ["Si", 0.6648, 0.3386, 0.999], ["Si", 0.8321, 0.6639, 0.0091], ["Si", 0.8346, 0.1703, 0.9981], ["C", 0.1675, 0.6646, 0.0134], ["C", 0.3332, 0.9994, 0.0131], ["C", 0.1661, 0.1636, 0.0121], ["C", 0.3317, 0.4975, 0.0122], ["C", 0.5004, 0.8309, 0.0129], ["C", 0.4974, 0.3321, 0.0126], ["C", 0.6661, 0.6677, 0.0116], ["C", 0.8356, 0.0005, 0.0108], ["C", 0.6641, 0.1669, 0.0113], ["C", 0.8327, 0.4984, 0.0141], ["C", 0.0004, 0.8313, 0.0144], ["C", 0.9999, 0.3373, 0.0117], ["Si", 0.1672, 0.6654, 0.052], ["Si", 0.3342, 0.0005, 0.0519], ["Si", 0.1664, 0.167, 0.0504], ["Si", 0.3329, 0.4988, 0.0505], ["Si", 0.5012, 0.8333, 0.0508], ["Si", 0.4984, 0.3327, 0.0506], ["Si", 0.6653, 0.6667, 0.0514], ["Si", 0.8337, 0.001, 0.0498], ["Si", 0.6661, 0.1663, 0.0502], ["Si", 0.8328, 0.4981, 0.0523], ["Si", 0.0003, 0.834, 0.0532], ["Si", 0.0001, 0.3339, 0.0502], ["C", 0.1667, 0.5, 0.064], ["C", 0.3333, 0.8333, 0.064], ["C", 0.1667, 1.0, 0.064], ["C", 0.3333, 0.3333, 0.064], ["C", 0.5, 0.6667, 0.064], ["C", 0.5, 0.1667, 0.064], ["C", 0.6667, 0.5, 0.064], ["C", 0.8333, 0.8333, 0.064], ["C", 0.6667, 1.0, 0.064], ["C", 0.8333, 0.3333, 0.064], ["C", 0.0, 0.6667, 0.064], ["C", 0.0, 0.1667, 0.064], ["Si", 0.1667, 0.5, 0.1025], ["Si", 0.3333, 0.8333, 0.1025], ["Si", 0.1667, 1.0, 0.1025], ["Si", 0.3333, 0.3333, 0.1025], ["Si", 0.5, 0.6667, 0.1025], ["Si", 0.5, 0.1667, 0.1025], ["Si", 0.6667, 0.5, 0.1025], ["Si", 0.8333, 0.8333, 0.1025], ["Si", 0.6667, 1.0, 0.1025], ["Si", 0.8333, 0.3333, 0.1025], ["Si", 0.0, 0.6667, 0.1025], ["Si", 0.0, 0.1667, 0.1025], ["C", 0.1667, 0.6667, 0.1154], ["C", 0.3333, 0.0, 0.1154], ["C", 0.1667, 0.1667, 0.1154], ["C", 0.3333, 0.5, 0.1154], ["C", 0.5, 0.8333, 0.1154], ["C", 0.5, 0.3333, 0.1154], ["C", 0.6667, 0.6667, 0.1154], ["C", 0.8333, 0.0, 0.1154], ["C", 0.6667, 0.1667, 0.1154], ["C", 0.8333, 0.5, 0.1154], ["C", 0.0, 0.8333, 0.1154], ["C", 0.0, 0.3333, 0.1154], ["Si", 0.1667, 0.6667, 0.1538], ["Si", 0.3333, 0.0, 0.1538], ["Si", 0.1667, 0.1667, 0.1538], ["Si", 0.3333, 0.5, 0.1538], ["Si", 0.5, 0.8333, 0.1538], ["Si", 0.5, 0.3333, 0.1538], ["Si", 0.6667, 0.6667, 0.1538], ["Si", 0.8333, 0.0, 0.1538], ["Si", 0.6667, 0.1667, 0.1538], ["Si", 0.8333, 0.5, 0.1538], ["Si", 0.0, 0.8333, 0.1538], ["Si", 0.0, 0.3333, 0.1538], ["C", 1.0, 0.5, 0.1665], ["C", 0.1667, 0.8333, 0.1665], ["C", 0.0, 0.0, 0.1665], ["C", 0.1667, 0.3333, 0.1665], ["C", 0.3333, 0.6667, 0.1665], ["C", 0.3333, 0.1667, 0.1665], ["C", 0.5, 0.5, 0.1665], ["C", 0.6667, 0.8333, 0.1665], ["C", 0.5, 1.0, 0.1665], ["C", 0.6667, 0.3333, 0.1665], ["C", 0.8333, 0.6667, 0.1665], ["C", 0.8333, 0.1667, 0.1665], ["Si", 1.0, 0.5, 0.205], ["Si", 0.1667, 0.8333, 0.205], ["Si", 0.0, 0.0, 0.205], ["Si", 0.1667, 0.3333, 0.205], ["Si", 0.3333, 0.6667, 0.205], ["Si", 0.3333, 0.1667, 0.205], ["Si", 0.5, 0.5, 0.205], ["Si", 0.6667, 0.8333, 0.205], ["Si", 0.5, 1.0, 0.205], ["Si", 0.6667, 0.3333, 0.205], ["Si", 0.8333, 0.6667, 0.205], ["Si", 0.8333, 0.1667, 0.205], ["C", 0.1667, 0.6667, 0.2179], ["C", 0.3333, 0.0, 0.2179], ["C", 0.1667, 0.1667, 0.2179], ["C", 0.3333, 0.5, 0.2179], ["C", 0.5, 0.8333, 0.2179], ["C", 0.5, 0.3333, 0.2179], ["C", 0.6667, 0.6667, 0.2179], ["C", 0.8333, 0.0, 0.2179], ["C", 0.6667, 0.1667, 0.2179], ["C", 0.8333, 0.5, 0.2179], ["C", 0.0, 0.8333, 0.2179], ["C", 0.0, 0.3333, 0.2179], ["H", 0.1667, 0.6667, 0.2396], ["H", 0.3333, 0.0, 0.2396], ["H", 0.1667, 0.1667, 0.2396], ["H", 0.3333, 0.5, 0.2396], ["H", 0.5, 0.8333, 0.2396], ["H", 0.5, 0.3333, 0.2396], ["H", 0.6667, 0.6667, 0.2396], ["H", 0.8333, 0.0, 0.2396], ["H", 0.6667, 0.1667, 0.2396], ["H", 0.8333, 0.5, 0.2396], ["H", 0.0, 0.8333, 0.2396], ["H", 0.0, 0.3333, 0.2396], ["O", 0.9985, 0.5398, 0.9667], ["O", 0.2775, 0.6617, 0.7837], ["Sr", 0.3365, 0.0251, 0.846], ["Al", 0.9859, 0.8238, 0.606], ["N", 0.4656, 0.8227, 0.7396], ["N", 0.5348, 0.8498, 0.8048], ["Sr", 0.9158, 0.2392, 0.6911], ["Sr", 0.3704, 0.3415, 0.7966], ["Sr", 0.637, 0.1805, 0.939], ["Al", 0.3375, 0.5083, 0.6046], ["Al", 0.6656, 0.0043, 0.8252], ["O", 0.7887, 0.1474, 0.8042], ["Sr", 0.0377, 0.1663, 0.6223], ["O", 0.8446, 0.784, 0.6938], ["O", 0.9389, 0.8379, 0.7704], ["N", 0.6531, 0.829, 0.9618], ["O", 0.6815, 0.3723, 0.9669], ["O", 0.2559, 0.0103, 0.721], ["O", 0.0096, 0.9561, 0.967], ["Sr", 0.8769, 0.0118, 0.936], ["O", 0.1845, 0.3663, 0.8999], ["Sr", 0.3397, 0.3264, 0.9355], ["O", 0.4337, 0.614, 0.6908], ["Sr", 0.3432, 0.2441, 0.7051], ["Al", 0.7315, 0.6619, 0.8816], ["Al", 0.0417, 0.2439, 0.749], ["Al", 0.4648, 0.7348, 0.7725], ["O", 0.7416, 0.5231, 0.9003], ["Sr", 0.1066, 0.4504, 0.809], ["N", 0.844, 0.8534, 0.8956], ["O", 0.0156, 0.8474, 0.6412], ["N", 0.6333, 0.4191, 0.7021], ["O", 0.1597, 0.3189, 0.9658], ["Sr", 0.2126, 0.8272, 0.7564], ["Sr", 0.6623, 0.0713, 0.7599], ["Al", 0.6348, 0.2751, 0.6783], ["O", 0.5049, 0.5236, 0.5921], ["O", 0.329, 0.6571, 0.5912], ["N", 0.7119, 0.3635, 0.7611], ["Sr", 0.3103, 0.6026, 0.8743], ["Sr", 0.6362, 0.9365, 0.6286], ["Al", 0.6632, 0.3122, 0.7269], ["N", 0.6932, 0.7261, 0.6413], ["O", 0.2947, 0.9297, 0.8002], ["O", 0.1488, 0.277, 0.7193], ["O", 0.912, 0.3885, 0.853], ["Sr", 0.736, 0.3444, 0.8125], ["N", 0.5295, 0.0459, 0.5958], ["Sr", 0.0229, 0.7714, 0.811], ["Sr", 0.0106, 0.9563, 0.7266], ["O", 0.3234, 0.1813, 0.5931], ["O", 0.4768, 0.9715, 0.9669], ["Sr", 0.9381, 0.0279, 0.7974], ["O", 0.4344, 0.8411, 0.9182], ["O", 0.1475, 0.5732, 0.6777], ["O", 0.5877, 0.0552, 0.8514], ["O", 0.8507, 0.1675, 0.5925], ["Sr", 0.2858, 0.9625, 0.9315], ["Sr", 0.246, 0.5529, 0.7257], ["O", 0.3128, 0.5077, 0.6392], ["Al", 0.326, 0.6317, 0.6659], ["O", 0.7922, 0.3571, 0.6577], ["O", 0.1305, 0.2487, 0.7794], ["N", 0.6537, 0.1634, 0.7066], ["Sr", 0.9196, 0.5991, 0.6873], ["Sr", 0.7433, 0.6178, 0.9447], ["Al", 0.9037, 0.8913, 0.8587], ["O", 0.1887, 0.3569, 0.5903], ["O", 0.9835, 0.4862, 0.5916], ["O", 0.8357, 0.1815, 0.9653], ["Sr", 0.6513, 0.8494, 0.7034], ["Sr", 0.7459, 0.3107, 0.6108], ["Sr", 0.1415, 0.6439, 0.6248], ["O", 0.6635, 0.8197, 0.5895], ["O", 0.074, 0.0178, 0.8446], ["O", 0.8027, 0.1707, 0.9057], ["Al", 0.3369, 0.7942, 0.8121], ["O", 0.5048, 0.5015, 0.9658], ["N", 0.8715, 0.0354, 0.6613], ["O", 0.1464, 0.8275, 0.5923], ["O", 0.5041, 0.2956, 0.8349], ["O", 0.3111, 0.4507, 0.8344], ["O", 0.3875, 0.8101, 0.6534], ["O", 0.5163, 0.5952, 0.7749], ["O", 0.4618, 0.1903, 0.6628], ["Sr", 0.3862, 0.3501, 0.8696], ["O", 0.338, 0.1485, 0.9661], ["O", 0.9799, 0.6211, 0.7342], ["N", 0.8291, 0.6974, 0.8475], ["O", 0.8814, 0.0766, 0.7428], ["O", 0.9563, 0.5443, 0.7921], ["Al", 0.6795, 0.6819, 0.6064], ["Sr", 0.9781, 0.2186, 0.8682], ["Sr", 0.4078, 0.9484, 0.6976], ["Sr", 0.6338, 0.914, 0.8862], ["Al", 0.8615, 0.8562, 0.6593], ["Sr", 0.6698, 0.2794, 0.8762], ["O", 0.328, 0.6702, 0.9668], ["Al", 0.4806, 0.8133, 0.9509], ["Sr", 0.9903, 0.6193, 0.8697], ["O", 0.4249, 0.1715, 0.9046], ["O", 0.9969, 0.9804, 0.5907], ["Sr", 0.5912, 0.6615, 0.8252], ["O", 0.0058, 0.3859, 0.749], ["O", 0.7835, 0.9521, 0.8432], ["O", 0.5485, 0.6229, 0.877], ["Al", 0.9163, 0.4794, 0.7587], ["Sr", 0.3394, 0.0273, 0.625], ["N", 0.227, 0.7326, 0.844], ["Sr", 0.732, 0.6191, 0.7492], ["Sr", 0.0269, 0.3831, 0.9361], ["N", 0.8272, 0.6627, 0.5925], ["Sr", 0.539, 0.5081, 0.6637]]}, "definitions": "The barrier for holes is the channel's valence edge less the insulator's, and that for electrons is the insulator's conduction edge less the channel's. By our own rule, the glass's valence edge passes over one filled level for every 20 anions, which in oxides usually puts it 0.2 to 0.7 eV under the highest, and with nitrogen can put it further. Its conduction edge passes over up to as many empty levels that are spread over fewer than ten atoms.", "run_times": ["r²SCAN and HSE06 on the channel's crystal (8 atoms): 8 s on 16 vCPUs (Intel Xeon).", "melt, quench and vibrations of the glass with PET-MAD, 6 runs (110 atoms): 1,817 to 2,753 s each on 4 vCPUs (AMD EPYC).", "r²SCAN relaxation of the glass in the DFT code, 6 runs (110 atoms): 222 to 830 s each on 16 vCPUs (AMD EPYC, Intel Xeon).", "levels of the glass in the DFT code, once with HSE06 and twice with dielectric-dependent PBE0, 6 runs (110 atoms): 253 to 592 s each on 16 vCPUs (AMD EPYC, Intel Xeon).", "melt and quench of the insulator on the channel with PET-MAD, 10 runs (281 atoms): 626 to 1,170 s each on 16 vCPUs (AMD EPYC, Intel Xeon).", "r²SCAN relaxation of the stack in the DFT code, 10 runs (377 atoms): 323 to 743 s each on 16 vCPUs (AMD EPYC, Intel Xeon)."]}